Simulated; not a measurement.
{"series": "Responses to fields and strains: GaN with 16 Sc on cation sites, in a cell of 48 formula units, stress-free", "what_changes": "the dopants' arrangement", "about": "These values are gathered from the members' own records, and the series may have further members that aren't given here. A pair of members is compared in the methods that have both. The methods disagree on it if two put it in opposite orders, each by more than any stated margin, and it's otherwise too close to tell if one is within that margin. Signs are counted likewise. A percentage is null where the mean size is within the margin. Agreement between methods doesn't show that they're right.", "quantities": [{"quantity": "the wurtzite phase's static permittivity along c", "methods_and_checks": ["DFT, for one domain at 0 K, from structures that the learned potential PET-MAD proposed. Each functional has its own relaxations. Against measurements, the static permittivity of stress-free cells in r²SCAN+rVV10 had errors of +0 to +1% (2 values) in GaN."], "members": [{"member": "in quasi-random arrangement 1", "r²SCAN+rVV10": 13.15, "r²SCAN": 13.19, "PBEsol": 13.89, "LDA": 13.53, "HSE06": 12.72}, {"member": "in quasi-random arrangement 2", "r²SCAN+rVV10": 13.29, "r²SCAN": 13.32, "PBEsol": 14.05, "LDA": 13.71, "HSE06": 12.84}, {"member": "in quasi-random arrangement 3", "r²SCAN+rVV10": 13.07, "r²SCAN": 13.11, "PBEsol": 13.86, "LDA": 13.5, "HSE06": 12.65}, {"member": "in quasi-random arrangement 4", "r²SCAN+rVV10": 13.25, "r²SCAN": 13.26, "PBEsol": 13.98, "LDA": 13.65, "HSE06": 12.78}, {"member": "filling adjacent basal planes in turn", "r²SCAN+rVV10": 11.81, "r²SCAN": 11.89, "PBEsol": 12.62, "LDA": 12.25, "HSE06": 11.48}, {"member": "confined to every second basal plane", "r²SCAN+rVV10": 12.21, "r²SCAN": 12.29, "PBEsol": 13.03, "LDA": 12.66, "HSE06": 11.88}, {"member": "filling whole columns along c", "r²SCAN+rVV10": 12.65, "r²SCAN": 12.73, "PBEsol": 13.4, "LDA": 13.02, "HSE06": 12.28}], "agreement": {"margin": 0.05, "all methods": {"on_each_member's_sign": {"agree": 7, "disagree": 0}, "on_each_pair's_order": {"agree": 19, "disagree": 0, "too_close_to_tell": 2}}, "r²SCAN against r²SCAN+rVV10": {"on_each_member's_sign": {"agree": 7, "disagree": 0}, "on_each_pair's_order": {"agree": 20, "disagree": 0, "too_close_to_tell": 1}, "mean_difference": 0.0514, "mean_absolute_difference_as_percent_of_the_mean_size": 0.4, "mean_absolute_difference_in_changes_between_members_as_percent_of_their_mean_size": 5.0}, "PBEsol against r²SCAN+rVV10": {"on_each_member's_sign": {"agree": 7, "disagree": 0}, "on_each_pair's_order": {"agree": 19, "disagree": 0, "too_close_to_tell": 2}, "mean_difference": 0.771, "mean_absolute_difference_as_percent_of_the_mean_size": 6.0, "mean_absolute_difference_in_changes_between_members_as_percent_of_their_mean_size": 6.4}, "LDA against r²SCAN+rVV10": {"on_each_member's_sign": {"agree": 7, "disagree": 0}, "on_each_pair's_order": {"agree": 19, "disagree": 0, "too_close_to_tell": 2}, "mean_difference": 0.413, "mean_absolute_difference_as_percent_of_the_mean_size": 3.2, "mean_absolute_difference_in_changes_between_members_as_percent_of_their_mean_size": 5.6}, "HSE06 against r²SCAN+rVV10": {"on_each_member's_sign": {"agree": 7, "disagree": 0}, "on_each_pair's_order": {"agree": 20, "disagree": 0, "too_close_to_tell": 1}, "mean_difference": -0.4, "mean_absolute_difference_as_percent_of_the_mean_size": 3.1, "mean_absolute_difference_in_changes_between_members_as_percent_of_their_mean_size": 10.3}}}, {"quantity": "the wurtzite phase's e33, in C/m²", "methods_and_checks": ["DFT, for one domain at 0 K, from structures that the learned potential PET-MAD proposed. Each functional has its own relaxations. This quantity wasn't checked against measurements in GaN."], "members": [{"member": "in quasi-random arrangement 1", "r²SCAN+rVV10": 1.75, "r²SCAN": 1.64, "PBEsol": 1.71, "LDA": 1.82, "HSE06": 1.66}, {"member": "in quasi-random arrangement 2", "r²SCAN+rVV10": 1.84, "r²SCAN": 1.72, "PBEsol": 1.8, "LDA": 1.93, "HSE06": 1.74}, {"member": "in quasi-random arrangement 3", "r²SCAN+rVV10": 1.73, "r²SCAN": 1.63, "PBEsol": 1.72, "LDA": 1.83, "HSE06": 1.66}, {"member": "in quasi-random arrangement 4", "r²SCAN+rVV10": 1.81, "r²SCAN": 1.69, "PBEsol": 1.76, "LDA": 1.89, "HSE06": 1.7}, {"member": "filling adjacent basal planes in turn", "r²SCAN+rVV10": 0.99, "r²SCAN": 0.92, "PBEsol": 0.98, "LDA": 1.03, "HSE06": 0.97}, {"member": "confined to every second basal plane", "r²SCAN+rVV10": 1.31, "r²SCAN": 1.22, "PBEsol": 1.27, "LDA": 1.35, "HSE06": 1.27}, {"member": "filling whole columns along c", "r²SCAN+rVV10": 1.59, "r²SCAN": 1.5, "PBEsol": 1.56, "LDA": 1.65, "HSE06": 1.53}], "agreement": {"margin": 0.015, "all methods": {"on_each_member's_sign": {"agree": 7, "disagree": 0}, "on_each_pair's_order": {"agree": 20, "disagree": 0, "too_close_to_tell": 1}}, "r²SCAN against r²SCAN+rVV10": {"on_each_member's_sign": {"agree": 7, "disagree": 0}, "on_each_pair's_order": {"agree": 20, "disagree": 0, "too_close_to_tell": 1}, "mean_difference": -0.1, "mean_absolute_difference_as_percent_of_the_mean_size": 6.4, "mean_absolute_difference_in_changes_between_members_as_percent_of_their_mean_size": 6.2}, "PBEsol against r²SCAN+rVV10": {"on_each_member's_sign": {"agree": 7, "disagree": 0}, "on_each_pair's_order": {"agree": 20, "disagree": 0, "too_close_to_tell": 1}, "mean_difference": -0.0314, "mean_absolute_difference_as_percent_of_the_mean_size": 2.0, "mean_absolute_difference_in_changes_between_members_as_percent_of_their_mean_size": 5.1}, "LDA against r²SCAN+rVV10": {"on_each_member's_sign": {"agree": 7, "disagree": 0}, "on_each_pair's_order": {"agree": 20, "disagree": 0, "too_close_to_tell": 1}, "mean_difference": 0.0686, "mean_absolute_difference_as_percent_of_the_mean_size": 4.4, "mean_absolute_difference_in_changes_between_members_as_percent_of_their_mean_size": 8.1}, "HSE06 against r²SCAN+rVV10": {"on_each_member's_sign": {"agree": 7, "disagree": 0}, "on_each_pair's_order": {"agree": 20, "disagree": 0, "too_close_to_tell": 1}, "mean_difference": -0.07, "mean_absolute_difference_as_percent_of_the_mean_size": 4.4, "mean_absolute_difference_in_changes_between_members_as_percent_of_their_mean_size": 11.3}}}, {"quantity": "the wurtzite phase's d33 with its plane clamped, in pm/V", "methods_and_checks": ["DFT, for one domain at 0 K, from structures that the learned potential PET-MAD proposed. Each functional has its own relaxations. This quantity wasn't checked against measurements in GaN."], "members": [{"member": "in quasi-random arrangement 1", "r²SCAN+rVV10": 7.48, "r²SCAN": 6.94, "PBEsol": 7.69, "LDA": 7.87, "HSE06": 6.92}, {"member": "in quasi-random arrangement 2", "r²SCAN+rVV10": 7.95, "r²SCAN": 7.39, "PBEsol": 8.22, "LDA": 8.45, "HSE06": 7.36}, {"member": "in quasi-random arrangement 3", "r²SCAN+rVV10": 7.34, "r²SCAN": 6.88, "PBEsol": 7.72, "LDA": 7.85, "HSE06": 6.91}, {"member": "in quasi-random arrangement 4", "r²SCAN+rVV10": 7.83, "r²SCAN": 7.22, "PBEsol": 7.99, "LDA": 8.25, "HSE06": 7.15}, {"member": "filling adjacent basal planes in turn", "r²SCAN+rVV10": 3.42, "r²SCAN": 3.2, "PBEsol": 3.56, "LDA": 3.54, "HSE06": 3.34}, {"member": "confined to every second basal plane", "r²SCAN+rVV10": 5.0, "r²SCAN": 4.68, "PBEsol": 5.13, "LDA": 5.16, "HSE06": 4.79}, {"member": "filling whole columns along c", "r²SCAN+rVV10": 6.3, "r²SCAN": 5.95, "PBEsol": 6.5, "LDA": 6.54, "HSE06": 5.98}], "agreement": {"margin": 0.05, "all methods": {"on_each_member's_sign": {"agree": 7, "disagree": 0}, "on_each_pair's_order": {"agree": 20, "disagree": 0, "too_close_to_tell": 1}}, "r²SCAN against r²SCAN+rVV10": {"on_each_member's_sign": {"agree": 7, "disagree": 0}, "on_each_pair's_order": {"agree": 21, "disagree": 0}, "mean_difference": -0.437, "mean_absolute_difference_as_percent_of_the_mean_size": 6.8, "mean_absolute_difference_in_changes_between_members_as_percent_of_their_mean_size": 9.0}, "PBEsol against r²SCAN+rVV10": {"on_each_member's_sign": {"agree": 7, "disagree": 0}, "on_each_pair's_order": {"agree": 20, "disagree": 0, "too_close_to_tell": 1}, "mean_difference": 0.213, "mean_absolute_difference_as_percent_of_the_mean_size": 3.3, "mean_absolute_difference_in_changes_between_members_as_percent_of_their_mean_size": 5.2}, "LDA against r²SCAN+rVV10": {"on_each_member's_sign": {"agree": 7, "disagree": 0}, "on_each_pair's_order": {"agree": 20, "disagree": 0, "too_close_to_tell": 1}, "mean_difference": 0.334, "mean_absolute_difference_as_percent_of_the_mean_size": 5.2, "mean_absolute_difference_in_changes_between_members_as_percent_of_their_mean_size": 9.9}, "HSE06 against r²SCAN+rVV10": {"on_each_member's_sign": {"agree": 7, "disagree": 0}, "on_each_pair's_order": {"agree": 20, "disagree": 0, "too_close_to_tell": 1}, "mean_difference": -0.41, "mean_absolute_difference_as_percent_of_the_mean_size": 6.3, "mean_absolute_difference_in_changes_between_members_as_percent_of_their_mean_size": 13.7}}}, {"quantity": "the wurtzite phase's thickness coupling kt², in %", "methods_and_checks": ["DFT, for one domain at 0 K, from structures that the learned potential PET-MAD proposed. Each functional has its own relaxations. This quantity wasn't checked against measurements in GaN."], "members": [{"member": "in quasi-random arrangement 1", "r²SCAN+rVV10": 10.1, "r²SCAN": 8.9, "PBEsol": 9.6, "LDA": 10.7, "HSE06": 9.3}, {"member": "in quasi-random arrangement 2", "r²SCAN+rVV10": 11.0, "r²SCAN": 9.7, "PBEsol": 10.6, "LDA": 11.8, "HSE06": 10.1}, {"member": "in quasi-random arrangement 3", "r²SCAN+rVV10": 9.9, "r²SCAN": 8.8, "PBEsol": 9.8, "LDA": 10.7, "HSE06": 9.3}, {"member": "in quasi-random arrangement 4", "r²SCAN+rVV10": 10.8, "r²SCAN": 9.4, "PBEsol": 10.2, "LDA": 11.4, "HSE06": 9.7}, {"member": "filling adjacent basal planes in turn", "r²SCAN+rVV10": 3.1, "r²SCAN": 2.7, "PBEsol": 3.0, "LDA": 3.3, "HSE06": 3.1}, {"member": "confined to every second basal plane", "r²SCAN+rVV10": 5.7, "r²SCAN": 5.0, "PBEsol": 5.4, "LDA": 5.8, "HSE06": 5.5}, {"member": "filling whole columns along c", "r²SCAN+rVV10": 8.2, "r²SCAN": 7.3, "PBEsol": 7.9, "LDA": 8.6, "HSE06": 7.7}], "agreement": {"margin": 0.15, "all methods": {"on_each_member's_sign": {"agree": 7, "disagree": 0}, "on_each_pair's_order": {"agree": 20, "disagree": 1}}, "r²SCAN against r²SCAN+rVV10": {"on_each_member's_sign": {"agree": 7, "disagree": 0}, "on_each_pair's_order": {"agree": 20, "disagree": 0, "too_close_to_tell": 1}, "mean_difference": -1.0, "mean_absolute_difference_as_percent_of_the_mean_size": 11.9, "mean_absolute_difference_in_changes_between_members_as_percent_of_their_mean_size": 12.6}, "PBEsol against r²SCAN+rVV10": {"on_each_member's_sign": {"agree": 7, "disagree": 0}, "on_each_pair's_order": {"agree": 20, "disagree": 1}, "mean_difference": -0.329, "mean_absolute_difference_as_percent_of_the_mean_size": 3.9, "mean_absolute_difference_in_changes_between_members_as_percent_of_their_mean_size": 6.7}, "LDA against r²SCAN+rVV10": {"on_each_member's_sign": {"agree": 7, "disagree": 0}, "on_each_pair's_order": {"agree": 20, "disagree": 0, "too_close_to_tell": 1}, "mean_difference": 0.5, "mean_absolute_difference_as_percent_of_the_mean_size": 6.0, "mean_absolute_difference_in_changes_between_members_as_percent_of_their_mean_size": 9.8}, "HSE06 against r²SCAN+rVV10": {"on_each_member's_sign": {"agree": 7, "disagree": 0}, "on_each_pair's_order": {"agree": 20, "disagree": 0, "too_close_to_tell": 1}, "mean_difference": -0.586, "mean_absolute_difference_as_percent_of_the_mean_size": 7.0, "mean_absolute_difference_in_changes_between_members_as_percent_of_their_mean_size": 14.0}}}, {"quantity": "the wurtzite phase's C33, in GPa", "methods_and_checks": ["DFT, for one domain at 0 K, from structures that the learned potential PET-MAD proposed. Each functional has its own relaxations. Against measurements, the stiffness of stress-free cells in r²SCAN+rVV10 had errors of −2 to +5% (5 values) in GaN."], "members": [{"member": "in quasi-random arrangement 1", "r²SCAN+rVV10": 234.0, "r²SCAN": 236.0, "PBEsol": 222.0, "LDA": 232.0, "HSE06": 239.0}, {"member": "in quasi-random arrangement 2", "r²SCAN+rVV10": 231.0, "r²SCAN": 233.0, "PBEsol": 219.0, "LDA": 228.0, "HSE06": 236.0}, {"member": "in quasi-random arrangement 3", "r²SCAN+rVV10": 236.0, "r²SCAN": 237.0, "PBEsol": 223.0, "LDA": 233.0, "HSE06": 240.0}, {"member": "in quasi-random arrangement 4", "r²SCAN+rVV10": 231.0, "r²SCAN": 234.0, "PBEsol": 220.0, "LDA": 229.0, "HSE06": 237.0}, {"member": "filling adjacent basal planes in turn", "r²SCAN+rVV10": 290.0, "r²SCAN": 288.0, "PBEsol": 274.0, "LDA": 291.0, "HSE06": 291.0}, {"member": "confined to every second basal plane", "r²SCAN+rVV10": 261.0, "r²SCAN": 261.0, "PBEsol": 248.0, "LDA": 262.0, "HSE06": 264.0}, {"member": "filling whole columns along c", "r²SCAN+rVV10": 252.0, "r²SCAN": 253.0, "PBEsol": 239.0, "LDA": 252.0, "HSE06": 256.0}], "agreement": {"margin": 1.5, "all methods": {"on_each_member's_sign": {"agree": 7, "disagree": 0}, "on_each_pair's_order": {"agree": 19, "disagree": 0, "too_close_to_tell": 2}}, "r²SCAN against r²SCAN+rVV10": {"on_each_member's_sign": {"agree": 7, "disagree": 0}, "on_each_pair's_order": {"agree": 19, "disagree": 0, "too_close_to_tell": 2}, "mean_difference": 1.0, "mean_absolute_difference_as_percent_of_the_mean_size": 0.6, "mean_absolute_difference_in_changes_between_members_as_percent_of_their_mean_size": 7.8}, "PBEsol against r²SCAN+rVV10": {"on_each_member's_sign": {"agree": 7, "disagree": 0}, "on_each_pair's_order": {"agree": 19, "disagree": 0, "too_close_to_tell": 2}, "mean_difference": -12.9, "mean_absolute_difference_as_percent_of_the_mean_size": 5.2, "mean_absolute_difference_in_changes_between_members_as_percent_of_their_mean_size": 7.1}, "LDA against r²SCAN+rVV10": {"on_each_member's_sign": {"agree": 7, "disagree": 0}, "on_each_pair's_order": {"agree": 19, "disagree": 0, "too_close_to_tell": 2}, "mean_difference": -1.14, "mean_absolute_difference_as_percent_of_the_mean_size": 0.7, "mean_absolute_difference_in_changes_between_members_as_percent_of_their_mean_size": 8.6}, "HSE06 against r²SCAN+rVV10": {"on_each_member's_sign": {"agree": 7, "disagree": 0}, "on_each_pair's_order": {"agree": 19, "disagree": 0, "too_close_to_tell": 2}, "mean_difference": 4.0, "mean_absolute_difference_as_percent_of_the_mean_size": 1.6, "mean_absolute_difference_in_changes_between_members_as_percent_of_their_mean_size": 7.8}}}]}